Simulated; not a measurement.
{"series": "Hf in place of an atom near conductors' faces", "what_changes": "the face and the site", "about": "These values are gathered from the members' own records, and the series may have further members that aren't given here. A pair of members is compared in the methods that have both. The methods disagree on it if two put it in opposite orders, each by more than any stated margin, and it's otherwise too close to tell if one is within that margin. Signs are counted likewise. A percentage is null where the mean size is within the margin. Agreement between methods doesn't show that they're right.", "quantities": [{"quantity": "the formation energy at the inner site, in eV", "methods_and_checks": ["Plane-wave PAW DFT in VASP 6.6.1, with its usual datasets at 450 eV. rev-vdW-DF2 made the structures, from the proposals of the learned potential PET-MAD. RPBE, BEEF-vdW and r²SCAN+rVV10 are single points on those, with all lengths scaled to each one's own lattice. The face is an ideal one, in a small cell with no other defect, and energies are electronic unless they say otherwise. The outer site is that element's outermost, and the inner one the deepest that was calculated on the same sublattice, each with its depth under the face's outermost atoms. B, C, N, O, P, S, the halogens, Ga, As, In and Sb are counted from their hydrides less H2, H from H2, Mn from its free atom, and the rest from their solids. Our check against measurements, mostly quoted ones, had only lone atoms in pure metals, with no halogen and only two on a lattice site. It added the interstitials' zero-point energies. For the deepest H's energy against the enthalpy of solution in the bulk, in 14 cases (H), rev-vdW-DF2 was off by a mean 0.11 eV (24% of their mean size), and by 21% in the changes between them, which met our mark. The first figure is 42% in RPBE, 52% in BEEF-vdW and 23% in r²SCAN+rVV10. For the face's state against the deepest, beside the enthalpy of segregation, in 15 cases (C, S, Si and H), rev-vdW-DF2 was off by a mean 0.29 eV (23% of their mean size), and by 56% in the changes between them, which missed our mark. The first figure is 25% in RPBE, 25% in BEEF-vdW and 30% in r²SCAN+rVV10. Those on a lattice site were off by 0.70 eV (50%) and 0.75 eV (79%), against measurements that we had marked beforehand as weak."], "members": [{"member": "Al at 0.0 and 4.1 Å in CoAl(110)"}, {"member": "Al at 0.0 and 4.2 Å in NiAl(110)", "r²SCAN+rVV10": 0.9}, {"member": "Al at 0.0 and 4.2 Å in RuAl(110)", "r²SCAN+rVV10": -0.4}, {"member": "Al at 0.0 and 4.4 Å in IrAl(110)"}, {"member": "Al at 0.0 and 4.7 Å in Al(111)", "rev-vdW-DF2": -1.14, "BEEF-vdW": -1.08, "r²SCAN+rVV10": -1.15}, {"member": "Al at 0.0 and 4.7 Å in θ-CuAl₂(001)", "note": "The state at 0.0 Å may be a magnet, as its test with spin gave no usable energy.", "r²SCAN+rVV10": -0.4}, {"member": "Al at 0.0 and 4.9 Å in Al₃Sc(111)", "rev-vdW-DF2": 1.18, "RPBE": 1.12, "BEEF-vdW": 1.2, "r²SCAN+rVV10": 1.28}, {"member": "Al at 0.0 and 5.3 Å in Al₃Ta(110)", "rev-vdW-DF2": 1.25, "RPBE": 1.21, "BEEF-vdW": 1.28, "r²SCAN+rVV10": 1.37}, {"member": "Al at 0.0 and 5.4 Å in Al₃Ti(110)", "rev-vdW-DF2": 1.15, "RPBE": 1.12, "BEEF-vdW": 1.18, "r²SCAN+rVV10": 1.26}, {"member": "Al at 0.0 and 5.5 Å in γ-TiAl(110)", "rev-vdW-DF2": 1.37, "RPBE": 1.38, "BEEF-vdW": 1.43, "r²SCAN+rVV10": 1.6}, {"member": "Al at 0.0 and 5.7 Å in NiAl(100)", "note": "The clean slab may be a magnet, as its test with spin gave no usable energy."}, {"member": "Al at 0.0 and 5.8 Å in RuAl(100)"}, {"member": "Co at 0.0 and 3.8 Å in CoSi₂(110)", "note": "At 0.0 Å the guest lies 0.8 Å off the site, beside or over the vacancy, rather than in it. At 3.8 Å the guest lies 0.9 Å off the site, beside or over the vacancy, rather than in it. The state at 1.9 Å has one of the film's atoms 1.3 Å off its site, so its energy includes that rearrangement. The state at 1.9 Å isn't the lowest that was found. A structure with the guest over 2.4 Å from the site lies 0.26 eV lower, in rev-vdW-DF2 on the structures' mesh, and such structures weren't sought for themselves.", "rev-vdW-DF2": 2.35, "RPBE": 2.19, "BEEF-vdW": 2.17, "r²SCAN+rVV10": 2.24}, {"member": "Co at 0.0 and 4.0 Å in Co(0001)", "rev-vdW-DF2": -0.03, "RPBE": 0.06, "BEEF-vdW": 0.07}, {"member": "Co at 0.1 and 4.3 Å in CoSi(100)", "note": "The clean slab may be a magnet, as its test with spin gave no usable energy.", "rev-vdW-DF2": 2.6, "RPBE": 2.55, "BEEF-vdW": 2.62, "r²SCAN+rVV10": 2.84}, {"member": "Co at 0.2 and 4.1 Å in CoAl(110)", "rev-vdW-DF2": 2.61, "RPBE": 2.44, "BEEF-vdW": 2.6, "r²SCAN+rVV10": 2.92}, {"member": "Co at 0.7 and 3.8 Å in CoSi₂(111)", "note": "At 3.8 Å the guest lies 0.8 Å off the site, beside or over the vacancy, rather than in it. The state at 3.8 Å has one of the film's atoms 1.2 Å off its site, so its energy includes that rearrangement.", "rev-vdW-DF2": 2.04, "RPBE": 1.86, "BEEF-vdW": 1.88, "r²SCAN+rVV10": 1.89}, {"member": "Cu at 0.0 and 3.7 Å in Cu(110)", "rev-vdW-DF2": 0.3}, {"member": "Cu at 0.0 and 4.1 Å in Cu(111)"}, {"member": "Cu at 0.0 and 5.4 Å in Cu(100)"}, {"member": "Cu at 1.0 and 3.5 Å in θ-CuAl₂(001)", "note": "The state at 1.0 Å has a whole plane of the film shifted sideways by 0.3 Å, so its energy may depend on the slab's size. The state at 3.5 Å has one of the film's atoms 1.4 Å off its site, so its energy includes that rearrangement. The state at 3.5 Å isn't the lowest that was found. A structure with one of the film's atoms moved by over 1.5 Å lies 0.44 eV lower, in rev-vdW-DF2 on the structures' mesh, and such structures weren't sought for themselves.", "rev-vdW-DF2": 1.64, "RPBE": 1.45, "BEEF-vdW": 1.35, "r²SCAN+rVV10": 1.79}, {"member": "Ir at 0.0 and 3.8 Å in Ir(100)", "rev-vdW-DF2": -2.24, "RPBE": -2.13, "BEEF-vdW": -2.21, "r²SCAN+rVV10": -2.43}, {"member": "Ir at 0.0 and 4.4 Å in Ir(111)", "rev-vdW-DF2": -2.48, "RPBE": -2.35, "BEEF-vdW": -2.44, "r²SCAN+rVV10": -2.69}, {"member": "Ir at 0.0 and 4.6 Å in Ir(211)", "rev-vdW-DF2": -2.26, "RPBE": -2.14, "BEEF-vdW": -2.23, "r²SCAN+rVV10": -2.45}, {"member": "Ir at 0.3 and 4.4 Å in IrAl(110)", "rev-vdW-DF2": 1.98, "RPBE": 1.95, "BEEF-vdW": 2.05, "r²SCAN+rVV10": 2.27}, {"member": "Ir at 0.6 and 3.5 Å in IrSi(011)", "note": "At 0.6 Å the guest lies 0.9 Å off the site, beside or over the vacancy, rather than in it. The state at 3.5 Å has a whole plane of the film shifted sideways by 0.3 Å, so its energy may depend on the slab's size.", "rev-vdW-DF2": -0.02, "r²SCAN+rVV10": 0.05}, {"member": "Mo at 0.0 and 4.0 Å in Mo(321)"}, {"member": "Mo at 0.0 and 4.4 Å in Mo(110)", "rev-vdW-DF2": -0.5}, {"member": "Mo at 0.0 and 4.6 Å in Mo(100)", "note": "The state at 1.4 Å may be a magnet, as its test with spin gave no usable energy.", "rev-vdW-DF2": -0.09, "RPBE": 0.0, "BEEF-vdW": -0.06, "r²SCAN+rVV10": -0.05}, {"member": "Mo at 0.0 and 5.2 Å in Mo(111)", "RPBE": -0.07}, {"member": "Mo at 0.1 and 4.6 Å in tetragonal MoSi₂(110)"}, {"member": "Mo at 0.6 and 4.1 Å in Mo₃Si(110)", "RPBE": -0.04, "BEEF-vdW": -0.08}, {"member": "Mo at 1.1 and 5.0 Å in tetragonal MoSi₂(112)", "RPBE": 1.2, "BEEF-vdW": 1.22, "r²SCAN+rVV10": 1.34}, {"member": "Mo at 1.2 and 4.6 Å in hexagonal MoSi₂(10-11)"}, {"member": "N at 0.0 and 4.3 Å in TiN(100)", "note": "At 0.0 Å the guest lies 1.5 Å off the site, beside or over the vacancy, rather than in it. At 4.3 Å the guest lies 1.2 Å off the site, beside or over the vacancy, rather than in it. The state at 0.0 Å isn't the lowest that was found. A structure with the guest over 2.4 Å from the site lies 0.44 eV lower, in rev-vdW-DF2 on the structures' mesh, and such structures weren't sought for themselves. The state at 2.1 Å isn't the lowest that was found. A structure with one of the film's atoms moved by over 1.5 Å lies 6.87 eV lower, in rev-vdW-DF2 on the structures' mesh, and such structures weren't sought for themselves.", "rev-vdW-DF2": 11.29, "RPBE": 10.42, "BEEF-vdW": 10.87, "r²SCAN+rVV10": 11.89}, {"member": "N at 0.0 and 4.8 Å in ε-TaN(10-11)", "note": "At 0.0 Å the guest lies 1.6 Å off the site, beside or over the vacancy, rather than in it. At 4.8 Å the guest lies 1.0 Å off the site, beside or over the vacancy, rather than in it. The state at 4.8 Å isn't the lowest that was found. A structure with one of the film's atoms moved by over 1.5 Å lies 6.14 eV lower, in rev-vdW-DF2 on the structures' mesh, and such structures weren't sought for themselves.", "rev-vdW-DF2": 10.75, "RPBE": 10.12, "BEEF-vdW": 10.58, "r²SCAN+rVV10": 11.34}, {"member": "Nb at 0.0 and 4.6 Å in Nb(110)"}, {"member": "Nb at 0.7 and 4.1 Å in NbSi₂(10-12)"}, {"member": "Ni at 0.0 and 4.0 Å in Ni(111)", "rev-vdW-DF2": -1.21, "RPBE": -1.08, "BEEF-vdW": -1.15}, {"member": "Ni at 0.0 and 4.4 Å in δ-Ni₂Si(100)", "note": "The clean slab may be a magnet, as its test with spin gave no usable energy. The state at 3.8 Å has a whole plane of the film shifted sideways by 0.3 Å, so its energy may depend on the slab's size.", "rev-vdW-DF2": 0.5}, {"member": "Ni at 0.0 and 5.2 Å in Ni(100)", "rev-vdW-DF2": -1.28, "RPBE": -1.15, "BEEF-vdW": -1.21, "r²SCAN+rVV10": -0.88}, {"member": "Ni at 0.1 and 5.0 Å in NiSi(010)", "note": "At 0.1 Å the guest lies 0.9 Å off the site, beside or over the vacancy, rather than in it. The state at 0.1 Å isn't the lowest that was found. A structure with one of the film's atoms moved by over 1.5 Å lies 0.07 eV lower, in rev-vdW-DF2 on the structures' mesh, and such structures weren't sought for themselves. The state at 1.6 Å isn't the lowest that was found. A structure with one of the film's atoms moved by over 1.5 Å lies 0.43 eV lower, in rev-vdW-DF2 on the structures' mesh, and such structures weren't sought for themselves.", "rev-vdW-DF2": 2.16, "RPBE": 2.08, "BEEF-vdW": 2.07, "r²SCAN+rVV10": 2.38}, {"member": "Ni at 0.2 and 4.2 Å in NiAl(110)", "note": "The state at 0.2 Å may be a magnet, as its test with spin gave no usable energy.", "rev-vdW-DF2": 2.48, "RPBE": 2.34, "BEEF-vdW": 2.42, "r²SCAN+rVV10": 2.71}, {"member": "Ni at 0.3 and 4.0 Å in NiSi(111)", "note": "At 0.3 Å the guest lies 1.4 Å off the site, beside or over the vacancy, rather than in it. The state at 0.5 Å isn't the lowest that was found. A structure with one of the film's atoms moved by over 1.5 Å lies 0.68 eV lower, in rev-vdW-DF2 on the structures' mesh, and such structures weren't sought for themselves. The state at 1.7 Å has one of the film's atoms 1.3 Å off its site, so its energy includes that rearrangement. The state at 4.0 Å isn't the lowest that was found. A structure with one of the film's atoms moved by over 1.5 Å lies 0.63 eV lower, in rev-vdW-DF2 on the structures' mesh, and such structures weren't sought for themselves.", "rev-vdW-DF2": 1.91, "RPBE": 1.83, "BEEF-vdW": 1.82, "r²SCAN+rVV10": 2.13}, {"member": "Ni at 0.7 and 3.8 Å in NiSi₂(111)", "note": "The state at 3.8 Å has a whole plane of the film shifted sideways by 0.4 Å, so its energy may depend on the slab's size. The state at 3.8 Å isn't the lowest that was found. A structure with one of the film's atoms moved by over 1.5 Å lies 0.08 eV lower, in rev-vdW-DF2 on the structures' mesh, and such structures weren't sought for themselves.", "rev-vdW-DF2": 2.65, "RPBE": 2.55, "BEEF-vdW": 2.48, "r²SCAN+rVV10": 3.27}, {"member": "Pd at 0.0 and 3.9 Å in Pd(100)", "rev-vdW-DF2": -4.16, "RPBE": -4.03, "BEEF-vdW": -4.05, "r²SCAN+rVV10": -4.31}, {"member": "Pd at 0.0 and 4.5 Å in Pd(111)", "rev-vdW-DF2": -4.21, "RPBE": -4.07, "BEEF-vdW": -4.08, "r²SCAN+rVV10": -4.36}, {"member": "Pt at 0.0 and 4.6 Å in Pt(111)", "rev-vdW-DF2": -4.62, "RPBE": -4.5, "BEEF-vdW": -4.53, "r²SCAN+rVV10": -4.92}, {"member": "Pt at 1.0 and 4.0 Å in PtSi(011)"}, {"member": "Rh at 0.0 and 3.7 Å in Rh(100)", "rev-vdW-DF2": -2.29, "RPBE": -2.25, "BEEF-vdW": -2.34, "r²SCAN+rVV10": -2.42}, {"member": "Rh at 0.0 and 4.3 Å in Rh(111)", "rev-vdW-DF2": -2.42, "RPBE": -2.36, "BEEF-vdW": -2.46, "r²SCAN+rVV10": -2.57}, {"member": "Rh at 0.0 and 4.5 Å in Rh(211)", "rev-vdW-DF2": -2.25, "RPBE": -2.2, "BEEF-vdW": -2.3, "r²SCAN+rVV10": -2.38}, {"member": "Rh at 0.0 and 5.2 Å in Rh(110)", "rev-vdW-DF2": -2.5, "RPBE": -2.45, "BEEF-vdW": -2.56, "r²SCAN+rVV10": -2.68}, {"member": "Rh at 0.5 and 3.3 Å in MnP-type RhSi(011)", "note": "The state at 0.8 Å isn't the lowest that was found. A structure with one of the film's atoms moved by over 1.5 Å lies 0.09 eV lower, in rev-vdW-DF2 on the structures' mesh, and such structures weren't sought for themselves.", "rev-vdW-DF2": 1.09, "RPBE": 1.15, "BEEF-vdW": 1.13, "r²SCAN+rVV10": 1.22}, {"member": "Ru at 0.0 and 3.9 Å in Ru(10-15)", "rev-vdW-DF2": -0.9, "r²SCAN+rVV10": -1.0}, {"member": "Ru at 0.0 and 4.2 Å in Ru(0001)", "RPBE": -0.5}, {"member": "Ru at 0.0 and 4.2 Å in RuAl(110)"}, {"member": "Ru at 0.0 and 4.6 Å in Ru(10-10)"}, {"member": "Ru at 0.2 and 4.2 Å in CsCl-type RuSi(110)", "rev-vdW-DF2": 1.58, "RPBE": 1.68, "BEEF-vdW": 1.7, "r²SCAN+rVV10": 2.02}, {"member": "Ru at 1.3 and 4.3 Å in RuAl(100)", "rev-vdW-DF2": 0.1}, {"member": "Sc at 0.0 and 4.8 Å in ScSi(010)", "note": "The state at 0.0 Å may be a magnet, as its test with spin gave no usable energy. The state at 4.8 Å may be a magnet, as its test with spin gave no usable energy.", "BEEF-vdW": 0.1}, {"member": "Sc at 0.2 and 4.9 Å in Al₃Sc(111)", "r²SCAN+rVV10": 0.1}, {"member": "Si at 0.0 and 3.2 Å in Mo₃Si(110)", "rev-vdW-DF2": 1.76, "RPBE": 1.85, "BEEF-vdW": 1.85, "r²SCAN+rVV10": 1.94}, {"member": "Si at 0.0 and 3.8 Å in CoSi₂(110)", "r²SCAN+rVV10": 0.5}, {"member": "Si at 0.0 and 4.1 Å in NbSi₂(10-12)", "rev-vdW-DF2": 1.45, "RPBE": 1.51, "BEEF-vdW": 1.51, "r²SCAN+rVV10": 1.48}, {"member": "Si at 0.0 and 4.2 Å in CsCl-type RuSi(110)"}, {"member": "Si at 0.0 and 4.2 Å in MnP-type RhSi(011)", "note": "The state at 1.4 Å has a whole plane of the film shifted sideways by 0.3 Å, so its energy may depend on the slab's size. The state at 4.2 Å has a whole plane of the film shifted sideways by 0.5 Å, so its energy may depend on the slab's size.", "RPBE": 1.15, "BEEF-vdW": 1.22, "r²SCAN+rVV10": 1.23}, {"member": "Si at 0.0 and 4.2 Å in TaSi₂(10-12)", "rev-vdW-DF2": 1.52, "RPBE": 1.59, "BEEF-vdW": 1.62, "r²SCAN+rVV10": 1.6}, {"member": "Si at 0.0 and 4.4 Å in C54-TiSi₂(111)", "note": "At 0.0 Å the guest lies 2.2 Å off the site, beside or over the vacancy, rather than in it.", "rev-vdW-DF2": 1.2, "RPBE": 1.22, "BEEF-vdW": 1.25, "r²SCAN+rVV10": 1.2}, {"member": "Si at 0.0 and 4.4 Å in CoSi(100)", "note": "The clean slab may be a magnet, as its test with spin gave no usable energy.", "rev-vdW-DF2": 1.0, "RPBE": 1.09, "BEEF-vdW": 1.09, "r²SCAN+rVV10": 1.25}, {"member": "Si at 0.0 and 4.4 Å in tetragonal MoSi₂(112)", "r²SCAN+rVV10": 1.15}, {"member": "Si at 0.0 and 4.4 Å in tetragonal WSi₂(112)", "RPBE": 1.28, "BEEF-vdW": 1.31, "r²SCAN+rVV10": 1.28}, {"member": "Si at 0.0 and 4.5 Å in IrSi(011)", "note": "The state at 1.5 Å has a whole plane of the film shifted sideways by 0.3 Å, so its energy may depend on the slab's size. The state at 2.7 Å has a whole plane of the film shifted sideways by 0.3 Å, so its energy may depend on the slab's size. The state at 4.5 Å has a whole plane of the film shifted sideways by 0.5 Å, so its energy may depend on the slab's size."}, {"member": "Si at 0.0 and 4.5 Å in hexagonal MoSi₂(10-11)", "rev-vdW-DF2": 1.33, "RPBE": 1.46, "BEEF-vdW": 1.46, "r²SCAN+rVV10": 1.43}, {"member": "Si at 0.0 and 4.5 Å in tetragonal MoSi₂(110)", "rev-vdW-DF2": 1.51, "RPBE": 1.62, "BEEF-vdW": 1.63, "r²SCAN+rVV10": 1.62}, {"member": "Si at 0.0 and 4.6 Å in C54-TiSi₂(131)", "rev-vdW-DF2": 1.19, "RPBE": 1.25, "BEEF-vdW": 1.28, "r²SCAN+rVV10": 1.26}, {"member": "Si at 0.0 and 4.6 Å in NiSi₂(111)", "rev-vdW-DF2": 0.03, "RPBE": 0.07, "BEEF-vdW": 0.09}, {"member": "Si at 0.0 and 4.9 Å in NiSi(111)"}, {"member": "Si at 0.0 and 5.0 Å in NiSi(010)", "note": "The state at 1.6 Å isn't the lowest that was found. A structure with one of the film's atoms moved by over 1.5 Å lies 0.80 eV lower, in rev-vdW-DF2 on the structures' mesh, and such structures weren't sought for themselves."}, {"member": "Si at 0.0 and 5.0 Å in TiSi(210)", "rev-vdW-DF2": 3.39, "RPBE": 3.44, "BEEF-vdW": 3.5, "r²SCAN+rVV10": 3.7}, {"member": "Si at 0.0 and 5.1 Å in PtSi(011)"}, {"member": "Si at 0.0 and 5.1 Å in Ti₅Si₃(0001)", "rev-vdW-DF2": 3.75, "RPBE": 3.82, "BEEF-vdW": 3.87, "r²SCAN+rVV10": 4.08}, {"member": "Si at 0.0 and 5.4 Å in C49-TiSi₂(021)", "note": "The state at 0.0 Å isn't the lowest that was found. A structure with the guest over 2.4 Å from the site lies 0.11 eV lower, in rev-vdW-DF2 on the structures' mesh, and such structures weren't sought for themselves.", "rev-vdW-DF2": 1.28, "RPBE": 1.29, "BEEF-vdW": 1.34, "r²SCAN+rVV10": 1.28}, {"member": "Si at 0.0 and 5.6 Å in ZrSi₂(021)", "note": "At 5.6 Å the guest lies 0.9 Å off the site, beside or over the vacancy, rather than in it.", "rev-vdW-DF2": 1.6, "RPBE": 1.58, "BEEF-vdW": 1.61, "r²SCAN+rVV10": 1.6}, {"member": "Si at 0.0 and 6.1 Å in CoSi₂(111)", "r²SCAN+rVV10": 0.6}, {"member": "Si at 0.4 and 5.4 Å in ScSi(010)", "note": "The state at 0.4 Å may be a magnet, as its test with spin gave no usable energy. The state at 2.1 Å has one of the film's atoms 1.5 Å off its site, so its energy includes that rearrangement. The state at 5.4 Å may be a magnet, as its test with spin gave no usable energy.", "rev-vdW-DF2": 3.73, "RPBE": 3.67, "BEEF-vdW": 3.74, "r²SCAN+rVV10": 4.02}, {"member": "Si at 0.6 and 3.5 Å in δ-Ni₂Si(100)", "note": "The clean slab may be a magnet, as its test with spin gave no usable energy. The state at 3.1 Å isn't the lowest that was found. A structure with one of the film's atoms moved by over 1.5 Å lies 0.11 eV lower, in rev-vdW-DF2 on the structures' mesh, and such structures weren't sought for themselves. The state at 3.5 Å isn't the lowest that was found. A structure with one of the film's atoms moved by over 1.5 Å lies 0.69 eV lower, in rev-vdW-DF2 on the structures' mesh, and such structures weren't sought for themselves."}, {"member": "Ta at 0.0 and 4.6 Å in Ta(110)", "BEEF-vdW": 0.4, "r²SCAN+rVV10": 0.4}, {"member": "Ta at 0.6 and 3.7 Å in ε-TaN(10-11)", "rev-vdW-DF2": -1.25, "RPBE": -1.21, "BEEF-vdW": -1.26, "r²SCAN+rVV10": -1.36}, {"member": "Ta at 0.8 and 4.2 Å in TaSi₂(10-12)", "rev-vdW-DF2": -0.03, "RPBE": 0.07, "BEEF-vdW": 0.07, "r²SCAN+rVV10": 0.05}, {"member": "Ta at 1.3 and 4.0 Å in Al₃Ta(110)", "r²SCAN+rVV10": -0.07}, {"member": "Ti at 0.0 and 4.5 Å in Ti(0001)", "note": "The clean slab is 0.02 eV lower with spin in rev-vdW-DF2, with a moment of 5.1 μB. Every method's energy includes that gain, and the structure wasn't relaxed with it. The state at 2.2 Å is 0.02 eV lower with spin in rev-vdW-DF2, with a moment of 5.3 μB. Every method's energy includes that gain, and the structure wasn't relaxed with it. The state at 4.5 Å is 0.02 eV lower with spin in rev-vdW-DF2, with a moment of 5.1 μB. Every method's energy includes that gain, and the structure wasn't relaxed with it."}, {"member": "Ti at 0.0 and 4.6 Å in C54-TiSi₂(131)"}, {"member": "Ti at 0.2 and 4.2 Å in TiN(100)"}, {"member": "Ti at 0.4 and 5.1 Å in TiSi(210)", "RPBE": 0.09, "r²SCAN+rVV10": 0.08}, {"member": "Ti at 1.0 and 4.7 Å in C54-TiSi₂(111)"}, {"member": "Ti at 1.3 and 4.0 Å in Al₃Ti(110)", "note": "The state at 4.0 Å may be a magnet, as its test with spin gave no usable energy."}, {"member": "Ti at 1.3 and 4.2 Å in γ-TiAl(110)"}, {"member": "W at 0.0 and 4.4 Å in W(110)"}, {"member": "W at 0.0 and 4.6 Å in W(100)", "BEEF-vdW": 0.2, "r²SCAN+rVV10": 0.2}, {"member": "W at 1.2 and 5.1 Å in tetragonal WSi₂(112)", "RPBE": 0.4, "BEEF-vdW": 0.4, "r²SCAN+rVV10": 0.5}, {"member": "Zr at 1.1 and 4.6 Å in ZrSi₂(021)"}]}, {"quantity": "the energy at the outer site over that at the inner, in eV", "methods_and_checks": ["Plane-wave PAW DFT in VASP 6.6.1, with its usual datasets at 450 eV. rev-vdW-DF2 made the structures, from the proposals of the learned potential PET-MAD. RPBE, BEEF-vdW and r²SCAN+rVV10 are single points on those, with all lengths scaled to each one's own lattice. The face is an ideal one, in a small cell with no other defect, and energies are electronic unless they say otherwise. The outer site is that element's outermost, and the inner one the deepest that was calculated on the same sublattice, each with its depth under the face's outermost atoms. B, C, N, O, P, S, the halogens, Ga, As, In and Sb are counted from their hydrides less H2, H from H2, Mn from its free atom, and the rest from their solids. Our check against measurements, mostly quoted ones, had only lone atoms in pure metals, with no halogen and only two on a lattice site. It added the interstitials' zero-point energies. For the deepest H's energy against the enthalpy of solution in the bulk, in 14 cases (H), rev-vdW-DF2 was off by a mean 0.11 eV (24% of their mean size), and by 21% in the changes between them, which met our mark. The first figure is 42% in RPBE, 52% in BEEF-vdW and 23% in r²SCAN+rVV10. For the face's state against the deepest, beside the enthalpy of segregation, in 15 cases (C, S, Si and H), rev-vdW-DF2 was off by a mean 0.29 eV (23% of their mean size), and by 56% in the changes between them, which missed our mark. The first figure is 25% in RPBE, 25% in BEEF-vdW and 30% in r²SCAN+rVV10. Those on a lattice site were off by 0.70 eV (50%) and 0.75 eV (79%), against measurements that we had marked beforehand as weak."], "members": [{"member": "Al at 0.0 and 4.1 Å in CoAl(110)", "rev-vdW-DF2": -0.6, "RPBE": -0.63, "BEEF-vdW": -0.63, "r²SCAN+rVV10": -0.8}, {"member": "Al at 0.0 and 4.2 Å in NiAl(110)", "r²SCAN+rVV10": -0.6}, {"member": "Al at 0.0 and 4.2 Å in RuAl(110)"}, {"member": "Al at 0.0 and 4.4 Å in IrAl(110)", "rev-vdW-DF2": -0.63, "RPBE": -0.7, "BEEF-vdW": -0.65}, {"member": "Al at 0.0 and 4.7 Å in Al(111)", "rev-vdW-DF2": 0.65, "BEEF-vdW": 0.56, "r²SCAN+rVV10": 0.57}, {"member": "Al at 0.0 and 4.7 Å in θ-CuAl₂(001)", "note": "The state at 0.0 Å may be a magnet, as its test with spin gave no usable energy."}, {"member": "Al at 0.0 and 4.9 Å in Al₃Sc(111)", "rev-vdW-DF2": -0.02, "RPBE": -0.07, "BEEF-vdW": -0.1}, {"member": "Al at 0.0 and 5.3 Å in Al₃Ta(110)", "RPBE": 0.02, "BEEF-vdW": 0.03, "r²SCAN+rVV10": 0.06}, {"member": "Al at 0.0 and 5.4 Å in Al₃Ti(110)", "RPBE": 0.08, "BEEF-vdW": 0.08}, {"member": "Al at 0.0 and 5.5 Å in γ-TiAl(110)"}, {"member": "Al at 0.0 and 5.7 Å in NiAl(100)", "note": "The clean slab may be a magnet, as its test with spin gave no usable energy.", "BEEF-vdW": -0.7, "r²SCAN+rVV10": -0.83}, {"member": "Al at 0.0 and 5.8 Å in RuAl(100)"}, {"member": "Co at 0.0 and 3.8 Å in CoSi₂(110)", "note": "At 0.0 Å the guest lies 0.8 Å off the site, beside or over the vacancy, rather than in it. At 3.8 Å the guest lies 0.9 Å off the site, beside or over the vacancy, rather than in it. The state at 1.9 Å has one of the film's atoms 1.3 Å off its site, so its energy includes that rearrangement. The state at 1.9 Å isn't the lowest that was found. A structure with the guest over 2.4 Å from the site lies 0.26 eV lower, in rev-vdW-DF2 on the structures' mesh, and such structures weren't sought for themselves.", "rev-vdW-DF2": -1.89, "RPBE": -1.72, "BEEF-vdW": -1.76, "r²SCAN+rVV10": -2.03}, {"member": "Co at 0.0 and 4.0 Å in Co(0001)", "RPBE": -0.59, "BEEF-vdW": -0.58, "r²SCAN+rVV10": -0.66}, {"member": "Co at 0.1 and 4.3 Å in CoSi(100)", "note": "The clean slab may be a magnet, as its test with spin gave no usable energy.", "rev-vdW-DF2": -1.89, "RPBE": -1.84, "BEEF-vdW": -1.92, "r²SCAN+rVV10": -2.34}, {"member": "Co at 0.2 and 4.1 Å in CoAl(110)", "rev-vdW-DF2": -1.8, "RPBE": -1.7, "BEEF-vdW": -1.74, "r²SCAN+rVV10": -2.34}, {"member": "Co at 0.7 and 3.8 Å in CoSi₂(111)", "note": "At 3.8 Å the guest lies 0.8 Å off the site, beside or over the vacancy, rather than in it. The state at 3.8 Å has one of the film's atoms 1.2 Å off its site, so its energy includes that rearrangement.", "rev-vdW-DF2": -1.0, "RPBE": -0.88, "BEEF-vdW": -0.96, "r²SCAN+rVV10": -0.92}, {"member": "Cu at 0.0 and 3.7 Å in Cu(110)", "r²SCAN+rVV10": -0.01}, {"member": "Cu at 0.0 and 4.1 Å in Cu(111)", "rev-vdW-DF2": -0.01, "BEEF-vdW": 0.2}, {"member": "Cu at 0.0 and 5.4 Å in Cu(100)", "BEEF-vdW": 0.5}, {"member": "Cu at 1.0 and 3.5 Å in θ-CuAl₂(001)", "note": "The state at 1.0 Å has a whole plane of the film shifted sideways by 0.3 Å, so its energy may depend on the slab's size. The state at 3.5 Å has one of the film's atoms 1.4 Å off its site, so its energy includes that rearrangement. The state at 3.5 Å isn't the lowest that was found. A structure with one of the film's atoms moved by over 1.5 Å lies 0.44 eV lower, in rev-vdW-DF2 on the structures' mesh, and such structures weren't sought for themselves.", "rev-vdW-DF2": -0.88, "r²SCAN+rVV10": -1.03}, {"member": "Ir at 0.0 and 3.8 Å in Ir(100)", "rev-vdW-DF2": -0.56, "r²SCAN+rVV10": -0.57}, {"member": "Ir at 0.0 and 4.4 Å in Ir(111)", "RPBE": -0.3}, {"member": "Ir at 0.0 and 4.6 Å in Ir(211)", "rev-vdW-DF2": -0.65, "BEEF-vdW": -0.44, "r²SCAN+rVV10": -0.63}, {"member": "Ir at 0.3 and 4.4 Å in IrAl(110)", "rev-vdW-DF2": -1.77, "RPBE": -1.65, "BEEF-vdW": -1.6, "r²SCAN+rVV10": -2.03}, {"member": "Ir at 0.6 and 3.5 Å in IrSi(011)", "note": "At 0.6 Å the guest lies 0.9 Å off the site, beside or over the vacancy, rather than in it. The state at 3.5 Å has a whole plane of the film shifted sideways by 0.3 Å, so its energy may depend on the slab's size."}, {"member": "Mo at 0.0 and 4.0 Å in Mo(321)", "rev-vdW-DF2": -0.54, "RPBE": -0.48, "BEEF-vdW": -0.44}, {"member": "Mo at 0.0 and 4.4 Å in Mo(110)", "RPBE": -0.57}, {"member": "Mo at 0.0 and 4.6 Å in Mo(100)", "note": "The state at 1.4 Å may be a magnet, as its test with spin gave no usable energy.", "rev-vdW-DF2": -1.1, "BEEF-vdW": -1.01, "r²SCAN+rVV10": -1.12}, {"member": "Mo at 0.0 and 5.2 Å in Mo(111)", "RPBE": -0.65, "BEEF-vdW": -0.59, "r²SCAN+rVV10": -0.7}, {"member": "Mo at 0.1 and 4.6 Å in tetragonal MoSi₂(110)", "RPBE": -1.21, "BEEF-vdW": -1.21, "r²SCAN+rVV10": -1.34}, {"member": "Mo at 0.6 and 4.1 Å in Mo₃Si(110)", "rev-vdW-DF2": -0.97, "RPBE": -1.01, "BEEF-vdW": -0.97}, {"member": "Mo at 1.1 and 5.0 Å in tetragonal MoSi₂(112)", "BEEF-vdW": -0.71, "r²SCAN+rVV10": -0.84}, {"member": "Mo at 1.2 and 4.6 Å in hexagonal MoSi₂(10-11)"}, {"member": "N at 0.0 and 4.3 Å in TiN(100)", "note": "At 0.0 Å the guest lies 1.5 Å off the site, beside or over the vacancy, rather than in it. At 4.3 Å the guest lies 1.2 Å off the site, beside or over the vacancy, rather than in it. The state at 0.0 Å isn't the lowest that was found. A structure with the guest over 2.4 Å from the site lies 0.44 eV lower, in rev-vdW-DF2 on the structures' mesh, and such structures weren't sought for themselves. The state at 2.1 Å isn't the lowest that was found. A structure with one of the film's atoms moved by over 1.5 Å lies 6.87 eV lower, in rev-vdW-DF2 on the structures' mesh, and such structures weren't sought for themselves.", "rev-vdW-DF2": -6.05, "RPBE": -5.71, "BEEF-vdW": -5.83, "r²SCAN+rVV10": -6.27}, {"member": "N at 0.0 and 4.8 Å in ε-TaN(10-11)", "note": "At 0.0 Å the guest lies 1.6 Å off the site, beside or over the vacancy, rather than in it. At 4.8 Å the guest lies 1.0 Å off the site, beside or over the vacancy, rather than in it. The state at 4.8 Å isn't the lowest that was found. A structure with one of the film's atoms moved by over 1.5 Å lies 6.14 eV lower, in rev-vdW-DF2 on the structures' mesh, and such structures weren't sought for themselves.", "rev-vdW-DF2": -7.83, "RPBE": -7.52, "BEEF-vdW": -7.69, "r²SCAN+rVV10": -8.22}, {"member": "Nb at 0.0 and 4.6 Å in Nb(110)"}, {"member": "Nb at 0.7 and 4.1 Å in NbSi₂(10-12)", "BEEF-vdW": -0.2, "r²SCAN+rVV10": -0.2}, {"member": "Ni at 0.0 and 4.0 Å in Ni(111)"}, {"member": "Ni at 0.0 and 4.4 Å in δ-Ni₂Si(100)", "note": "The clean slab may be a magnet, as its test with spin gave no usable energy. The state at 3.8 Å has a whole plane of the film shifted sideways by 0.3 Å, so its energy may depend on the slab's size.", "r²SCAN+rVV10": -0.54}, {"member": "Ni at 0.0 and 5.2 Å in Ni(100)", "rev-vdW-DF2": -0.6, "RPBE": -0.44, "r²SCAN+rVV10": -0.84}, {"member": "Ni at 0.1 and 5.0 Å in NiSi(010)", "note": "At 0.1 Å the guest lies 0.9 Å off the site, beside or over the vacancy, rather than in it. The state at 0.1 Å isn't the lowest that was found. A structure with one of the film's atoms moved by over 1.5 Å lies 0.07 eV lower, in rev-vdW-DF2 on the structures' mesh, and such structures weren't sought for themselves. The state at 1.6 Å isn't the lowest that was found. A structure with one of the film's atoms moved by over 1.5 Å lies 0.43 eV lower, in rev-vdW-DF2 on the structures' mesh, and such structures weren't sought for themselves.", "rev-vdW-DF2": -1.95, "RPBE": -1.83, "BEEF-vdW": -1.82, "r²SCAN+rVV10": -2.34}, {"member": "Ni at 0.2 and 4.2 Å in NiAl(110)", "note": "The state at 0.2 Å may be a magnet, as its test with spin gave no usable energy.", "rev-vdW-DF2": -1.12, "RPBE": -1.08, "r²SCAN+rVV10": -1.4}, {"member": "Ni at 0.3 and 4.0 Å in NiSi(111)", "note": "At 0.3 Å the guest lies 1.4 Å off the site, beside or over the vacancy, rather than in it. The state at 0.5 Å isn't the lowest that was found. A structure with one of the film's atoms moved by over 1.5 Å lies 0.68 eV lower, in rev-vdW-DF2 on the structures' mesh, and such structures weren't sought for themselves. The state at 1.7 Å has one of the film's atoms 1.3 Å off its site, so its energy includes that rearrangement. The state at 4.0 Å isn't the lowest that was found. A structure with one of the film's atoms moved by over 1.5 Å lies 0.63 eV lower, in rev-vdW-DF2 on the structures' mesh, and such structures weren't sought for themselves.", "rev-vdW-DF2": -1.5, "RPBE": -1.53, "BEEF-vdW": -1.55, "r²SCAN+rVV10": -1.84}, {"member": "Ni at 0.7 and 3.8 Å in NiSi₂(111)", "note": "The state at 3.8 Å has a whole plane of the film shifted sideways by 0.4 Å, so its energy may depend on the slab's size. The state at 3.8 Å isn't the lowest that was found. A structure with one of the film's atoms moved by over 1.5 Å lies 0.08 eV lower, in rev-vdW-DF2 on the structures' mesh, and such structures weren't sought for themselves.", "rev-vdW-DF2": -1.37, "RPBE": -1.27, "BEEF-vdW": -1.24, "r²SCAN+rVV10": -1.78}, {"member": "Pd at 0.0 and 3.9 Å in Pd(100)", "rev-vdW-DF2": 0.8, "RPBE": 0.92, "BEEF-vdW": 0.96}, {"member": "Pd at 0.0 and 4.5 Å in Pd(111)", "RPBE": 0.7, "r²SCAN+rVV10": 0.64}, {"member": "Pt at 0.0 and 4.6 Å in Pt(111)", "rev-vdW-DF2": 0.66, "r²SCAN+rVV10": 0.74}, {"member": "Pt at 1.0 and 4.0 Å in PtSi(011)", "rev-vdW-DF2": 0.06, "r²SCAN+rVV10": -0.04}, {"member": "Rh at 0.0 and 3.7 Å in Rh(100)", "BEEF-vdW": -0.01}, {"member": "Rh at 0.0 and 4.3 Å in Rh(111)", "RPBE": -0.08, "BEEF-vdW": -0.01, "r²SCAN+rVV10": -0.2}, {"member": "Rh at 0.0 and 4.5 Å in Rh(211)", "RPBE": -0.1, "BEEF-vdW": 0.0}, {"member": "Rh at 0.0 and 5.2 Å in Rh(110)", "RPBE": -0.09, "BEEF-vdW": 0.02}, {"member": "Rh at 0.5 and 3.3 Å in MnP-type RhSi(011)", "note": "The state at 0.8 Å isn't the lowest that was found. A structure with one of the film's atoms moved by over 1.5 Å lies 0.09 eV lower, in rev-vdW-DF2 on the structures' mesh, and such structures weren't sought for themselves.", "rev-vdW-DF2": 0.07, "r²SCAN+rVV10": -0.03}, {"member": "Ru at 0.0 and 3.9 Å in Ru(10-15)", "BEEF-vdW": -0.7, "r²SCAN+rVV10": -0.93}, {"member": "Ru at 0.0 and 4.2 Å in Ru(0001)", "rev-vdW-DF2": -1.08, "RPBE": -0.96, "BEEF-vdW": -0.88, "r²SCAN+rVV10": -1.1}, {"member": "Ru at 0.0 and 4.2 Å in RuAl(110)", "rev-vdW-DF2": -0.89, "BEEF-vdW": -0.7}, {"member": "Ru at 0.0 and 4.6 Å in Ru(10-10)", "rev-vdW-DF2": -1.08, "r²SCAN+rVV10": -1.11}, {"member": "Ru at 0.2 and 4.2 Å in CsCl-type RuSi(110)", "rev-vdW-DF2": -1.79, "RPBE": -1.76, "BEEF-vdW": -1.71, "r²SCAN+rVV10": -2.17}, {"member": "Ru at 1.3 and 4.3 Å in RuAl(100)", "rev-vdW-DF2": 1.01, "RPBE": 1.04, "r²SCAN+rVV10": 1.19}, {"member": "Sc at 0.0 and 4.8 Å in ScSi(010)", "note": "The state at 0.0 Å may be a magnet, as its test with spin gave no usable energy. The state at 4.8 Å may be a magnet, as its test with spin gave no usable energy."}, {"member": "Sc at 0.2 and 4.9 Å in Al₃Sc(111)", "rev-vdW-DF2": -0.03, "RPBE": -0.03, "BEEF-vdW": -0.01, "r²SCAN+rVV10": -0.03}, {"member": "Si at 0.0 and 3.2 Å in Mo₃Si(110)", "rev-vdW-DF2": -0.3}, {"member": "Si at 0.0 and 3.8 Å in CoSi₂(110)", "r²SCAN+rVV10": -0.54}, {"member": "Si at 0.0 and 4.1 Å in NbSi₂(10-12)"}, {"member": "Si at 0.0 and 4.2 Å in CsCl-type RuSi(110)", "RPBE": -0.3}, {"member": "Si at 0.0 and 4.2 Å in MnP-type RhSi(011)", "note": "The state at 1.4 Å has a whole plane of the film shifted sideways by 0.3 Å, so its energy may depend on the slab's size. The state at 4.2 Å has a whole plane of the film shifted sideways by 0.5 Å, so its energy may depend on the slab's size.", "RPBE": -0.65, "r²SCAN+rVV10": -0.8}, {"member": "Si at 0.0 and 4.2 Å in TaSi₂(10-12)", "BEEF-vdW": -0.44}, {"member": "Si at 0.0 and 4.4 Å in C54-TiSi₂(111)", "note": "At 0.0 Å the guest lies 2.2 Å off the site, beside or over the vacancy, rather than in it.", "rev-vdW-DF2": -0.07, "BEEF-vdW": -0.09, "r²SCAN+rVV10": 0.02}, {"member": "Si at 0.0 and 4.4 Å in CoSi(100)", "note": "The clean slab may be a magnet, as its test with spin gave no usable energy."}, {"member": "Si at 0.0 and 4.4 Å in tetragonal MoSi₂(112)", "rev-vdW-DF2": -1.1, "RPBE": -1.21, "BEEF-vdW": -1.22, "r²SCAN+rVV10": -1.23}, {"member": "Si at 0.0 and 4.4 Å in tetragonal WSi₂(112)", "rev-vdW-DF2": -1.25, "RPBE": -1.37, "BEEF-vdW": -1.41, "r²SCAN+rVV10": -1.44}, {"member": "Si at 0.0 and 4.5 Å in IrSi(011)", "note": "The state at 1.5 Å has a whole plane of the film shifted sideways by 0.3 Å, so its energy may depend on the slab's size. The state at 2.7 Å has a whole plane of the film shifted sideways by 0.3 Å, so its energy may depend on the slab's size. The state at 4.5 Å has a whole plane of the film shifted sideways by 0.5 Å, so its energy may depend on the slab's size.", "BEEF-vdW": -0.44}, {"member": "Si at 0.0 and 4.5 Å in hexagonal MoSi₂(10-11)", "rev-vdW-DF2": -1.36, "RPBE": -1.49, "BEEF-vdW": -1.49, "r²SCAN+rVV10": -1.56}, {"member": "Si at 0.0 and 4.5 Å in tetragonal MoSi₂(110)", "rev-vdW-DF2": -1.48, "RPBE": -1.52, "BEEF-vdW": -1.52, "r²SCAN+rVV10": -1.51}, {"member": "Si at 0.0 and 4.6 Å in C54-TiSi₂(131)", "rev-vdW-DF2": -0.05, "RPBE": -0.09, "BEEF-vdW": -0.08, "r²SCAN+rVV10": -0.01}, {"member": "Si at 0.0 and 4.6 Å in NiSi₂(111)", "r²SCAN+rVV10": 0.2}, {"member": "Si at 0.0 and 4.9 Å in NiSi(111)", "rev-vdW-DF2": -0.44, "r²SCAN+rVV10": -0.56}, {"member": "Si at 0.0 and 5.0 Å in NiSi(010)", "note": "The state at 1.6 Å isn't the lowest that was found. A structure with one of the film's atoms moved by over 1.5 Å lies 0.80 eV lower, in rev-vdW-DF2 on the structures' mesh, and such structures weren't sought for themselves.", "rev-vdW-DF2": -0.9, "RPBE": -0.92, "BEEF-vdW": -0.92}, {"member": "Si at 0.0 and 5.0 Å in TiSi(210)", "BEEF-vdW": -0.83}, {"member": "Si at 0.0 and 5.1 Å in PtSi(011)", "RPBE": 0.2}, {"member": "Si at 0.0 and 5.1 Å in Ti₅Si₃(0001)", "rev-vdW-DF2": -1.08, "RPBE": -1.03, "BEEF-vdW": -1.11, "r²SCAN+rVV10": -1.01}, {"member": "Si at 0.0 and 5.4 Å in C49-TiSi₂(021)", "note": "The state at 0.0 Å isn't the lowest that was found. A structure with the guest over 2.4 Å from the site lies 0.11 eV lower, in rev-vdW-DF2 on the structures' mesh, and such structures weren't sought for themselves.", "r²SCAN+rVV10": -0.3}, {"member": "Si at 0.0 and 5.6 Å in ZrSi₂(021)", "note": "At 5.6 Å the guest lies 0.9 Å off the site, beside or over the vacancy, rather than in it."}, {"member": "Si at 0.0 and 6.1 Å in CoSi₂(111)"}, {"member": "Si at 0.4 and 5.4 Å in ScSi(010)", "note": "The state at 0.4 Å may be a magnet, as its test with spin gave no usable energy. The state at 2.1 Å has one of the film's atoms 1.5 Å off its site, so its energy includes that rearrangement. The state at 5.4 Å may be a magnet, as its test with spin gave no usable energy.", "BEEF-vdW": -0.5, "r²SCAN+rVV10": -0.5}, {"member": "Si at 0.6 and 3.5 Å in δ-Ni₂Si(100)", "note": "The clean slab may be a magnet, as its test with spin gave no usable energy. The state at 3.1 Å isn't the lowest that was found. A structure with one of the film's atoms moved by over 1.5 Å lies 0.11 eV lower, in rev-vdW-DF2 on the structures' mesh, and such structures weren't sought for themselves. The state at 3.5 Å isn't the lowest that was found. A structure with one of the film's atoms moved by over 1.5 Å lies 0.69 eV lower, in rev-vdW-DF2 on the structures' mesh, and such structures weren't sought for themselves.", "rev-vdW-DF2": 0.0, "RPBE": 0.01, "BEEF-vdW": 0.0, "r²SCAN+rVV10": -0.03}, {"member": "Ta at 0.0 and 4.6 Å in Ta(110)", "rev-vdW-DF2": -0.64, "BEEF-vdW": -0.63, "r²SCAN+rVV10": -0.65}, {"member": "Ta at 0.6 and 3.7 Å in ε-TaN(10-11)"}, {"member": "Ta at 0.8 and 4.2 Å in TaSi₂(10-12)"}, {"member": "Ta at 1.3 and 4.0 Å in Al₃Ta(110)"}, {"member": "Ti at 0.0 and 4.5 Å in Ti(0001)", "note": "The clean slab is 0.02 eV lower with spin in rev-vdW-DF2, with a moment of 5.1 μB. Every method's energy includes that gain, and the structure wasn't relaxed with it. The state at 2.2 Å is 0.02 eV lower with spin in rev-vdW-DF2, with a moment of 5.3 μB. Every method's energy includes that gain, and the structure wasn't relaxed with it. The state at 4.5 Å is 0.02 eV lower with spin in rev-vdW-DF2, with a moment of 5.1 μB. Every method's energy includes that gain, and the structure wasn't relaxed with it.", "BEEF-vdW": -0.09}, {"member": "Ti at 0.0 and 4.6 Å in C54-TiSi₂(131)", "r²SCAN+rVV10": -0.2}, {"member": "Ti at 0.2 and 4.2 Å in TiN(100)"}, {"member": "Ti at 0.4 and 5.1 Å in TiSi(210)", "rev-vdW-DF2": 0.04, "RPBE": 0.01, "BEEF-vdW": 0.04, "r²SCAN+rVV10": 0.02}, {"member": "Ti at 1.0 and 4.7 Å in C54-TiSi₂(111)", "rev-vdW-DF2": -0.09, "BEEF-vdW": -0.1}, {"member": "Ti at 1.3 and 4.0 Å in Al₃Ti(110)", "note": "The state at 4.0 Å may be a magnet, as its test with spin gave no usable energy.", "rev-vdW-DF2": -0.01, "RPBE": -0.02, "BEEF-vdW": -0.01, "r²SCAN+rVV10": -0.02}, {"member": "Ti at 1.3 and 4.2 Å in γ-TiAl(110)", "rev-vdW-DF2": -0.09, "BEEF-vdW": -0.1, "r²SCAN+rVV10": -0.1}, {"member": "W at 0.0 and 4.4 Å in W(110)", "rev-vdW-DF2": -0.83, "r²SCAN+rVV10": -0.87}, {"member": "W at 0.0 and 4.6 Å in W(100)", "rev-vdW-DF2": -1.66, "RPBE": -1.65, "BEEF-vdW": -1.64, "r²SCAN+rVV10": -1.77}, {"member": "W at 1.2 and 5.1 Å in tetragonal WSi₂(112)", "rev-vdW-DF2": -0.54, "RPBE": -0.56, "r²SCAN+rVV10": -0.68}, {"member": "Zr at 1.1 and 4.6 Å in ZrSi₂(021)", "rev-vdW-DF2": -0.01, "RPBE": -0.02, "BEEF-vdW": -0.01, "r²SCAN+rVV10": 0.0}]}]}